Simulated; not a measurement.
{"material": "amorphous SiO₂/largely crystalline HfO₂ with an oxide layer of Pr, at 3.6×10¹⁴ cations/cm²", "family": "thinner and thicker dipole layers between amorphous silica and largely crystalline hafnia", "design": {"dopant": "Pr", "codopant": null, "share": 50, "cations": 4}, "added_cations_1e14_per_cm2": {"Pr": 3.63}, "method": "Learned potentials made this structure. NEP89 quenched the two films, and PET-MAD relaxed them, and then, with every mass set to 25 u, melted the middle of the stack at 5000 K, held it at 3200 K for 4.5 ps, cooled it to 1400 K in 9 ps and then to 100 K, and relaxed it. r²SCAN in our DFT code at 500 eV (PAW, Γ point, dipole correction) then relaxed it for up to 12 steps, towards 0.12 eV/Å. Atoms tagged 0 stayed where the potentials put them, and those tagged 2 moved as one body. The undoped stacks' and crystalline oxides' values were calculated beforehand in our DFT code, with the same PAW files. A threshold shift is the vacuum step of a blank, which is the same stack with a layer of HfO₂, less this stack's. The learned potential is poor for open 4f shells, so it melted La in place of Pr, and only the DFT relaxation tells the two apart. There Pr is trivalent, with its 4f electrons held in the core, so their levels are left out of the gap. The blank's layer has as many cations as this one. What HSE06 adds to the blank is taken from a blank with eight. No cell was tested for whether bonds still join the silica to the hafnia.", "check_against_measurements": "At this dose the method failed its check. With La, Al and Y, mean shifts from the blank were 0.165 V off, where predicting no shift gives 0.166, though the three came out in the measured order. From the stack with no layer, which wasn't the check's zero, they were 0.05 V off. The measured values were interpolated or scaled from other doses, and the other elements and quantities are unchecked at this one. No measured shift was compared for Pr.", "limits": "There is no silicon channel, gate metal or fixed charge, and the layer was put at the interface by hand. The potentials have no explicit long-range electrostatics. PET-MAD's energies favour large dipoles more than r²SCAN's do, so it probably exaggerates differences between layers. The slab's free faces can set its gap. The melt's height is fixed by an assumed volume for each oxide, which the added thickness mostly repeats.", "note": "This is one small glass. Its step scatters from glass to glass by 0.6 to 1.2 V, depending on the layer, so only the mean of many is a prediction. A state's shares are as our DFT code divides it among the atoms, and another division would give other shares.", "caution": "Some of these results are doubtful; see the notes after them.", "zero_of_the_shifts": "The blank only adds HfO₂ to HfO₂, which should shift nothing, yet its vacuum step lies 0.21 ± 0.05 V from that of the stack with no layer, for an unknown cause. So the zero of these shifts is unsure by about that much, and those from the blank were mostly more negative than the measured ones.", "threshold_shift_of_all_cells_V": {"mean": -0.309, "standard_error": 0.072, "cells": 127, "mean_from_the_stack_with_no_layer": -0.095}, "r2SCAN": {"vacuum_step_hafnia_less_silica_eV": -1.873, "slab_gap_eV": 3.435, "highest_filled_state_shares": {"Si": 0.03, "O": 0.96, "Hf": 0.0, "Pr": 0.02}, "lowest_empty_state_shares": {"Si": 0.0, "O": 0.4, "Hf": 0.6, "Pr": 0.0}, "threshold_shift_V": 0.942, "largest_force_left_eV_per_angstrom": 0.326, "dopants": {"Pr": {"effective_coordination_number": 4.56, "oxygen_bond_angstrom": 2.357, "share_of_its_oxygens_on_Si": 0.53, "share_of_its_oxygens_on_Hf": 0.47}}, "Si_O_Si_bridges": 42, "oxygens_on_one_Si": 12, "O_O_bonds": 0}, "structure_from_the_learned_potentials": {"cell_angstrom": [10.5, 10.5, 28.0], "elements": "Si O Si O O Si Si O Si O O O O Si O Si O O O O Si O Si O O Si Si Si O O O O Si O O Si O O O Si O O O Si O Si O O O O O O O Si Si O O O O O O O Si Si Si O Si O O Si O O O Hf O O O Hf Hf O Hf O O O O O O O O O O Hf O O O Hf O O O Hf O O O O O Hf O O O Hf O Hf O Hf Hf O Hf O O O O O Hf Hf O Hf Hf O O O Hf O Hf Hf O O Hf O O O Hf O Hf Hf O O Pr O O Pr Pr O Pr O", "tags": "0000110001101111111110100001111010101101010011010100110011100000000011001221112122121221222111111121221122212212212212111222111122122112212221111111111111", "positions_angstrom": [[4.75, 7.036, 8.614], [2.42, 5.132, 5.868], [0.911, 1.338, 6.133], [9.968, 1.146, 5.364], [4.07, 0.697, 15.842], [7.663, 6.031, 9.091], [4.015, 5.354, 6.246], [6.361, 6.863, 8.824], [9.177, 10.267, 5.797], [8.839, 7.118, 9.092], [4.37, 8.744, 13.501], [8.077, 5.046, 7.967], [6.5, 0.198, 14.661], [3.638, 3.102, 14.059], [7.565, 5.265, 10.502], [9.023, 8.184, 10.277], [3.972, 4.046, 12.75], [8.641, 7.469, 11.705], [2.656, 1.924, 13.704], [2.288, 8.806, 9.008], [1.618, 4.707, 9.394], [4.184, 5.686, 7.855], [3.609, 9.432, 9.796], [8.884, 2.545, 8.079], [4.571, 6.675, 5.458], [6.017, 2.934, 6.221], [1.333, 4.062, 6.462], [5.525, 1.241, 15.36], [0.079, 8.481, 10.04], [7.016, 5.996, 12.986], [4.534, 0.266, 9.208], [9.097, 10.41, 7.437], [0.129, 3.999, 11.87], [2.568, 8.235, 5.477], [5.192, 2.588, 14.453], [8.727, 3.839, 7.106], [7.952, 9.373, 10.166], [6.928, 1.292, 9.807], [7.56, 3.459, 6.016], [8.119, 5.889, 11.877], [10.188, 4.301, 6.468], [6.393, 1.872, 16.673], [1.618, 2.688, 5.627], [0.97, 7.788, 8.83], [1.153, 6.21, 9.017], [8.09, 0.444, 10.55], [4.386, 8.223, 7.554], [8.048, 0.54, 12.148], [6.209, 0.022, 7.473], [9.533, 0.88, 9.9], [0.701, 8.116, 7.295], [10.209, 9.089, 5.277], [2.866, 4.891, 10.456], [2.906, 5.064, 12.094], [6.171, 10.5, 5.843], [0.667, 1.459, 7.733], [9.482, 5.099, 12.234], [3.209, 6.533, 12.678], [4.397, 7.915, 9.96], [5.818, 1.536, 5.382], [7.659, 10.104, 5.267], [1.819, 3.884, 7.983], [4.148, 8.184, 5.931], [5.887, 1.155, 8.582], [1.2, 8.951, 5.991], [4.926, 4.071, 5.828], [9.696, 1.158, 8.323], [5.078, 9.391, 5.342], [0.442, 3.977, 10.266], [3.81, 7.308, 14.013], [1.77, 10.483, 6.003], [5.759, 2.565, 7.792], [3.87, 9.064, 17.747], [4.382, 2.453, 22.309], [0.381, 9.457, 20.72], [6.768, 4.147, 19.128], [5.087, 6.645, 14.708], [5.567, 9.591, 18.626], [7.048, 7.703, 21.206], [9.272, 9.322, 16.963], [4.384, 5.952, 22.308], [3.238, 0.704, 22.73], [9.02, 1.344, 15.373], [5.681, 7.702, 22.678], [3.783, 6.229, 17.745], [0.384, 5.955, 20.72], [5.632, 9.456, 20.722], [2.569, 7.628, 15.047], [0.429, 4.203, 22.675], [8.158, 2.453, 20.917], [8.16, 5.954, 20.915], [2.729, 4.358, 17.212], [6.467, 7.691, 19.012], [6.744, 9.442, 17.051], [1.356, 5.878, 16.909], [5.562, 5.744, 18.575], [8.716, 4.546, 14.858], [9.59, 0.949, 18.295], [8.488, 4.204, 22.728], [0.002, 5.918, 18.558], [5.629, 2.454, 20.722], [3.24, 7.704, 22.73], [0.164, 10.146, 13.455], [4.375, 0.924, 18.651], [0.378, 2.452, 20.718], [9.633, 2.452, 22.305], [3.237, 4.204, 22.733], [1.86, 2.408, 17.206], [5.679, 4.202, 22.678], [9.636, 9.452, 22.308], [6.939, 0.7, 19.033], [9.633, 5.952, 22.305], [0.432, 0.704, 22.677], [0.342, 2.525, 18.645], [1.797, 4.204, 21.204], [2.91, 9.454, 20.918], [9.464, 1.088, 13.481], [5.632, 5.953, 20.721], [4.534, 3.852, 17.961], [9.363, 7.735, 18.928], [8.063, 7.587, 15.16], [8.49, 0.705, 22.733], [4.384, 9.454, 22.307], [7.047, 0.704, 21.207], [9.685, 4.07, 18.518], [2.809, 0.527, 17.431], [7.986, 7.661, 17.245], [6.663, 6.038, 17.031], [2.907, 2.454, 20.92], [2.911, 5.952, 20.918], [5.792, 2.422, 18.613], [5.68, 0.705, 22.68], [1.796, 0.703, 21.203], [2.522, 7.689, 17.1], [1.535, 0.601, 19.11], [8.159, 9.454, 20.924], [1.798, 7.703, 21.204], [1.446, 7.722, 18.916], [8.49, 7.701, 22.732], [0.431, 7.705, 22.676], [7.046, 4.203, 21.204], [1.407, 4.676, 12.632], [8.169, 0.505, 16.902], [0.075, 9.423, 18.55], [3.115, 9.968, 11.213], [3.204, 4.083, 15.288], [10.025, 6.146, 14.802], [1.457, 9.539, 16.981], [1.686, 4.267, 19.064], [2.467, 10.211, 13.273], [6.675, 8.507, 13.681], [10.27, 2.583, 12.476], [6.556, 4.825, 14.979], [9.387, 6.264, 16.948]]}, "structure_after_r2SCAN": {"cell_angstrom": [10.5, 10.5, 28.0], "elements": "Si O Si O O Si Si O Si O O O O Si O Si O O O O Si O Si O O Si Si Si O O O O Si O O Si O O O Si O O O Si O Si O O O O O O O Si Si O O O O O O O Si Si Si O Si O O Si O O O Hf O O O Hf Hf O Hf O O O O O O O O O O Hf O O O Hf O O O Hf O O O O O Hf O O O Hf O Hf O Hf Hf O Hf O O O O O Hf Hf O Hf Hf O O O Hf O Hf Hf O O Hf O O O Hf O Hf Hf O O Pr O O Pr Pr O Pr O", "tags": "0000110001101111111110100001111010101101010011010100110011100000000011001221112122121221222111111121221122212212212212111222111122122112212221111111111111", "positions_angstrom": [[4.75, 7.036, 8.614], [2.42, 5.132, 5.868], [0.911, 1.338, 6.133], [9.968, 1.146, 5.364], [4.283, 0.065, 15.778], [7.69, 6.058, 9.082], [4.015, 5.354, 6.246], [6.361, 6.863, 8.824], [9.177, 10.267, 5.797], [8.789, 7.223, 9.12], [4.296, 8.346, 13.694], [8.077, 5.046, 7.967], [6.753, -0.328, 14.551], [3.824, 2.571, 13.992], [7.708, 5.22, 10.46], [9.045, 8.184, 10.395], [4.074, 3.587, 12.712], [8.659, 7.347, 11.765], [2.785, 1.455, 13.685], [2.259, 8.858, 8.976], [1.68, 4.682, 9.391], [4.184, 5.686, 7.855], [3.601, 9.434, 9.762], [8.884, 2.545, 8.079], [4.571, 6.675, 5.458], [6.017, 2.934, 6.221], [1.333, 4.062, 6.462], [5.719, 0.644, 15.278], [0.115, 8.399, 10.114], [7.058, 5.672, 12.933], [4.516, 0.271, 9.189], [9.097, 10.41, 7.437], [0.237, 3.888, 11.834], [2.568, 8.235, 5.477], [5.382, 2.014, 14.375], [8.727, 3.839, 7.106], [8.047, 9.432, 10.483], [6.941, 1.252, 9.79], [7.56, 3.459, 6.016], [8.222, 5.758, 11.878], [10.188, 4.301, 6.468], [6.579, 1.115, 16.633], [1.618, 2.688, 5.627], [0.97, 7.788, 8.83], [1.297, 6.227, 9.07], [8.134, 0.552, 10.644], [4.386, 8.223, 7.554], [8.084, 0.964, 12.178], [6.209, 0.022, 7.473], [9.558, 0.894, 9.899], [0.701, 8.116, 7.295], [10.209, 9.089, 5.277], [2.964, 4.622, 10.425], [3.075, 4.699, 12.058], [6.171, 10.5, 5.843], [0.667, 1.459, 7.733], [9.594, 4.984, 12.311], [3.54, 6.133, 12.596], [4.347, 7.892, 9.943], [5.818, 1.536, 5.382], [7.659, 10.104, 5.267], [1.819, 3.884, 7.983], [4.148, 8.184, 5.931], [5.887, 1.155, 8.582], [1.2, 8.951, 5.991], [4.926, 4.071, 5.828], [9.696, 1.158, 8.323], [5.078, 9.391, 5.342], [0.454, 4.008, 10.238], [3.866, 6.839, 14.039], [1.77, 10.483, 6.003], [5.759, 2.565, 7.792], [4.097, 8.176, 17.569], [4.592, 1.526, 22.226], [0.592, 8.53, 20.637], [6.969, 3.239, 19.048], [5.168, 6.22, 14.782], [5.786, 8.665, 18.487], [7.258, 6.776, 21.123], [9.422, 8.43, 16.909], [4.595, 5.024, 22.224], [3.449, -0.224, 22.647], [9.27, 0.744, 15.653], [5.891, 6.774, 22.595], [3.937, 5.33, 17.745], [0.594, 5.028, 20.637], [5.843, 8.528, 20.639], [2.561, 6.772, 15.007], [0.639, 3.276, 22.592], [8.368, 1.526, 20.834], [8.371, 5.026, 20.832], [2.915, 3.481, 17.187], [6.703, 6.781, 18.907], [6.884, 8.512, 16.82], [1.483, 4.963, 16.843], [5.746, 4.816, 18.492], [8.759, 3.325, 14.533], [9.798, -0.028, 18.359], [8.699, 3.276, 22.645], [0.191, 4.961, 18.518], [5.84, 1.527, 20.638], [3.45, 6.777, 22.646], [0.074, 10.256, 13.343], [4.592, -0.021, 18.581], [0.589, 1.525, 20.634], [9.844, 1.525, 22.222], [3.448, 3.277, 22.65], [2.068, 1.53, 17.118], [5.89, 3.275, 22.594], [9.847, 8.525, 22.225], [7.148, -0.234, 18.903], [9.843, 5.025, 22.222], [0.642, -0.223, 22.594], [0.55, 1.575, 18.558], [2.007, 3.276, 21.121], [3.12, 8.527, 20.835], [9.413, 1.238, 13.65], [5.843, 5.026, 20.638], [4.68, 2.951, 17.992], [9.6, 6.8, 18.818], [8.324, 6.529, 15.127], [8.701, -0.222, 22.649], [4.594, 8.526, 22.224], [7.257, -0.224, 21.124], [9.882, 3.101, 18.524], [3.042, -0.36, 17.336], [8.211, 6.705, 17.177], [6.759, 5.135, 16.898], [3.118, 1.527, 20.836], [3.121, 5.025, 20.835], [5.964, 1.528, 18.544], [5.89, -0.222, 22.596], [2.007, -0.225, 21.12], [2.707, 6.792, 17.047], [1.783, -0.291, 19.026], [8.369, 8.526, 20.841], [2.009, 6.776, 21.121], [1.672, 6.81, 18.856], [8.7, 6.773, 22.649], [0.641, 6.777, 22.593], [7.256, 3.276, 21.121], [1.543, 4.509, 12.631], [8.368, -0.335, 16.915], [0.278, 8.522, 18.471], [3.143, 9.912, 11.206], [3.497, 3.493, 15.285], [10.18, 5.009, 14.856], [1.652, 8.657, 16.928], [1.867, 3.356, 19.004], [2.338, 9.838, 13.203], [6.71, 7.92, 14.036], [10.479, 2.48, 12.468], [6.647, 4.261, 14.733], [9.439, 5.144, 16.973]]}, "notes_on_the_results": {"known_limit": "Where our DFT code holds a lanthanide's 4f shell in the core, it uses pslibrary's PAW files with an added f projector. That projector was set by agreement with VASP, so a repeat in VASP isn't wholly independent. "}, "run_times": ["melt and quench of 2 cells with the learned potential PET-MAD, 64 runs (154 atoms): 2,975 to 7,373 s each on 4 vCPUs (AMD EPYC, Intel Xeon).", "r²SCAN relaxation in our DFT code, 128 runs (154 atoms): 126 to 710 s each on 16 vCPUs (AMD EPYC, Intel Xeon).", "HSE06 single point in our DFT code, 4 runs (154 atoms): 412 to 942 s each on 16 vCPUs (AMD EPYC, Intel Xeon)."]}